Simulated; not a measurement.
{"series": "O in silicides, between the sites", "what_changes": "the host", "about": "These values are gathered from the members' own records, and the series may have further members that aren't given here. A pair of members is compared in the methods that have both. The methods disagree on it if two put it in opposite orders, each by more than any stated margin, and it's otherwise too close to tell if one is within that margin. Signs are counted likewise. A percentage is null where the mean size is within the margin. Agreement between methods doesn't show that they're right.", "quantities": [{"quantity": "the static solution energy from the guest's element, in eV", "methods_and_checks": ["The guest's element is taken as O₂ gas. Calculated in VASP, in an ideal crystal, at r²SCAN's structures, which began from learned potentials' searches. The other methods are single points. We found no sound measurement for this sort of guest and host, so these values are unchecked."], "members": [{"member": "C49 TiSi₂", "r²SCAN": -0.67, "r²SCAN+rVV10": -0.76, "PBEsol": -0.68, "RPBE": -0.23}, {"member": "TiSi", "r²SCAN": -1.31, "r²SCAN+rVV10": -1.41, "PBEsol": -1.37, "RPBE": -0.83}, {"member": "TiSi₂", "r²SCAN": -1.05, "r²SCAN+rVV10": -1.14, "PBEsol": -1.04, "RPBE": -0.53}, {"member": "Ti₅Si₃", "r²SCAN": -5.71, "r²SCAN+rVV10": -5.88, "PBEsol": -5.7, "RPBE": -4.84}, {"member": "VSi₂", "r²SCAN": 0.18, "r²SCAN+rVV10": 0.09, "PBEsol": 0.11, "RPBE": 0.57}, {"member": "CoSi", "note": "Its own record lists a doubt.", "PBEsol": 1.17, "RPBE": 1.5}, {"member": "CoSi₂", "note": "In the lowest interstitial at least one of the host's atoms has left its own site, which may take a high barrier. The values assume that such an atom stays near, though it may go off altogether and leave the guest with a vacancy. Its own record lists a doubt.", "r²SCAN": -1.03, "r²SCAN+rVV10": -1.13, "PBEsol": -1.0, "RPBE": -0.58}, {"member": "NiSi", "r²SCAN": 0.0, "r²SCAN+rVV10": -0.06, "PBEsol": 0.06, "RPBE": 0.35}, {"member": "NiSi₂", "r²SCAN": -1.01, "r²SCAN+rVV10": -1.07, "PBEsol": -0.99, "RPBE": -0.66}, {"member": "Ni₂Si", "r²SCAN": 0.07, "r²SCAN+rVV10": -0.01, "PBEsol": 0.09, "RPBE": 0.45}, {"member": "Ni₃Si", "note": "Its own record lists a doubt.", "r²SCAN": 1.0, "r²SCAN+rVV10": 0.94, "PBEsol": 1.07, "RPBE": 1.27}, {"member": "ZrSi₂", "r²SCAN": -1.46, "r²SCAN+rVV10": -1.52, "PBEsol": -1.14, "RPBE": -0.88}, {"member": "NbSi₂", "r²SCAN": -0.4, "r²SCAN+rVV10": -0.5, "PBEsol": -0.36, "RPBE": 0.14}, {"member": "MoSi₂", "note": "Its own record lists a doubt.", "r²SCAN": 1.17, "r²SCAN+rVV10": 1.08, "PBEsol": 0.92, "RPBE": 1.44}, {"member": "Mo₃Si", "r²SCAN": 0.59, "r²SCAN+rVV10": 0.51, "PBEsol": 0.54, "RPBE": 0.96}, {"member": "CsCl-type RuSi", "r²SCAN": 1.67, "r²SCAN+rVV10": 1.64, "PBEsol": 1.61, "RPBE": 1.99}, {"member": "RhSi", "r²SCAN": 0.25, "r²SCAN+rVV10": 0.19, "PBEsol": 0.27, "RPBE": 0.64}, {"member": "Pd₂Si", "r²SCAN": -0.58, "r²SCAN+rVV10": -0.56, "PBEsol": -0.13, "RPBE": -0.13}, {"member": "TaSi₂", "r²SCAN": -0.08, "r²SCAN+rVV10": -0.18, "PBEsol": -0.09, "RPBE": 0.4}, {"member": "WSi₂", "note": "Its own record lists a doubt.", "r²SCAN": 1.46, "r²SCAN+rVV10": 1.37, "PBEsol": 1.14, "RPBE": 1.66}, {"member": "IrSi", "r²SCAN": 0.09, "r²SCAN+rVV10": 0.04, "PBEsol": 0.1, "RPBE": 0.51}]}, {"quantity": "the static migration barrier in the easiest direction, in eV", "methods_and_checks": ["Calculated in VASP, in an ideal crystal, at r²SCAN's structures, which began from learned potentials' searches. The other methods are single points. A check against measurements of B, C, N or O in compounds had too few cases for a verdict."], "members": [{"member": "C49 TiSi₂", "note": "With vacancies in equilibrium, r²SCAN has at most about 10^-4 of the guests as interstitials at 400 °C.", "r²SCAN": 0.69, "r²SCAN+rVV10": 0.7, "PBEsol": 0.67, "RPBE": 0.59}, {"member": "TiSi", "note": "With vacancies in equilibrium, r²SCAN has at most about 10^-3 of the guests as interstitials at 400 °C.", "r²SCAN": 0.67, "r²SCAN+rVV10": 0.68, "PBEsol": 0.78, "RPBE": 0.62}, {"member": "TiSi₂", "note": "Its own record lists a doubt.", "r²SCAN": 0.48, "r²SCAN+rVV10": 0.48, "PBEsol": 0.42, "RPBE": 0.37}, {"member": "Ti₅Si₃", "r²SCAN": 2.58, "r²SCAN+rVV10": 2.66, "PBEsol": 2.61, "RPBE": 2.23}, {"member": "VSi₂", "note": "Its own record lists a doubt.", "r²SCAN": 0.42, "r²SCAN+rVV10": 0.41, "PBEsol": 0.3, "RPBE": 0.29}, {"member": "CoSi", "note": "With vacancies in equilibrium, r²SCAN has at most about 10^-4 of the guests as interstitials at 400 °C. Its own record lists a doubt.", "r²SCAN": 1.08, "r²SCAN+rVV10": 1.08, "PBEsol": 0.94, "RPBE": 0.88}, {"member": "CoSi₂", "note": "In the lowest interstitial at least one of the host's atoms has left its own site, which may take a high barrier. The values assume that such an atom stays near, though it may go off altogether and leave the guest with a vacancy. Its own record lists a doubt.", "r²SCAN": 1.14, "r²SCAN+rVV10": 1.18, "PBEsol": 0.98, "RPBE": 0.95}, {"member": "NiSi", "r²SCAN": 0.52, "r²SCAN+rVV10": 0.51, "PBEsol": 0.44, "RPBE": 0.45}, {"member": "NiSi₂", "r²SCAN": 0.96, "r²SCAN+rVV10": 0.93, "PBEsol": 0.74, "RPBE": 0.86}, {"member": "Ni₂Si", "r²SCAN": 1.05, "r²SCAN+rVV10": 1.07, "PBEsol": 0.98, "RPBE": 0.8}, {"member": "Ni₃Si", "note": "Its own record lists a doubt.", "r²SCAN": 0.95, "r²SCAN+rVV10": 0.94, "PBEsol": 0.69, "RPBE": 0.73}, {"member": "ZrSi₂", "note": "With vacancies in equilibrium, r²SCAN has at most about 10^-2 of the guests as interstitials at 400 °C. Its own record lists a doubt.", "r²SCAN": 0.75, "r²SCAN+rVV10": 0.75, "PBEsol": 0.62, "RPBE": 0.66}, {"member": "NbSi₂", "r²SCAN": 0.55, "r²SCAN+rVV10": 0.55, "PBEsol": 0.4, "RPBE": 0.38}, {"member": "MoSi₂", "note": "Its own record lists a doubt.", "r²SCAN": 0.9, "r²SCAN+rVV10": 0.91, "PBEsol": 0.92, "RPBE": 0.85}, {"member": "Mo₃Si", "r²SCAN": 0.87, "r²SCAN+rVV10": 0.87, "PBEsol": 0.78, "RPBE": 0.76}, {"member": "CsCl-type RuSi", "note": "With vacancies in equilibrium, r²SCAN has at most about 10^-6 of the guests as interstitials at 400 °C.", "r²SCAN": 0.57, "r²SCAN+rVV10": 0.55, "PBEsol": 0.45, "RPBE": 0.46}, {"member": "RhSi", "note": "Its own record lists a doubt.", "r²SCAN": 0.12, "r²SCAN+rVV10": 0.13, "PBEsol": 0.21, "RPBE": 0.12}, {"member": "Pd₂Si", "note": "Its own record lists a doubt.", "r²SCAN": 1.04, "r²SCAN+rVV10": 1.04, "PBEsol": 1.0, "RPBE": 0.95}, {"member": "TaSi₂", "r²SCAN": 0.46, "r²SCAN+rVV10": 0.48, "PBEsol": 0.49, "RPBE": 0.44}, {"member": "WSi₂", "note": "With vacancies in equilibrium, r²SCAN has at most about 10^-3 of the guests as interstitials at 400 °C. Its own record lists a doubt.", "r²SCAN": 0.99, "r²SCAN+rVV10": 1.0, "PBEsol": 1.0, "RPBE": 0.94}, {"member": "IrSi", "note": "With vacancies in equilibrium, r²SCAN has at most about 10^-4 of the guests as interstitials at 400 °C. Its own record lists a doubt.", "r²SCAN": 0.33, "r²SCAN+rVV10": 0.29, "PBEsol": 0.17, "RPBE": 0.26}], "agreement": {"margin": 0.03, "all methods": {"on_each_member's_sign": {"agree": 21, "disagree": 0}, "on_each_pair's_order": {"agree": 171, "disagree": 19, "too_close_to_tell": 20}}, "r²SCAN+rVV10 against r²SCAN": {"on_each_member's_sign": {"agree": 21, "disagree": 0}, "on_each_pair's_order": {"agree": 197, "disagree": 0, "too_close_to_tell": 13}, "mean_difference": 0.00429, "mean_absolute_difference_as_percent_of_the_mean_size": 1.9, "mean_absolute_difference_in_changes_between_members_as_percent_of_their_mean_size": 5.3}, "PBEsol against r²SCAN": {"on_each_member's_sign": {"agree": 21, "disagree": 0}, "on_each_pair's_order": {"agree": 175, "disagree": 14, "too_close_to_tell": 21}, "mean_difference": -0.0729, "mean_absolute_difference_as_percent_of_the_mean_size": 12.3, "mean_absolute_difference_in_changes_between_members_as_percent_of_their_mean_size": 23.7}, "RPBE against r²SCAN": {"on_each_member's_sign": {"agree": 21, "disagree": 0}, "on_each_pair's_order": {"agree": 182, "disagree": 7, "too_close_to_tell": 21}, "mean_difference": -0.12, "mean_absolute_difference_as_percent_of_the_mean_size": 14.8, "mean_absolute_difference_in_changes_between_members_as_percent_of_their_mean_size": 19.2}}}, {"quantity": "log₁₀ of a lone interstitial's diffusivity in m²/s, in the fastest direction at 400 °C, by transition-state theory with the guest's own vibrations", "methods_and_checks": ["Calculated in VASP, in an ideal crystal, at r²SCAN's structures, which began from learned potentials' searches. The other methods are single points. A check against measurements of B, C, N or O in compounds had too few cases for a verdict."], "members": [{"member": "C49 TiSi₂", "note": "With vacancies in equilibrium, r²SCAN has at most about 10^-4 of the guests as interstitials at 400 °C.", "r²SCAN": -11.5, "r²SCAN+rVV10": -11.6, "PBEsol": -11.3, "RPBE": -10.7}, {"member": "TiSi", "note": "With vacancies in equilibrium, r²SCAN has at most about 10^-3 of the guests as interstitials at 400 °C.", "r²SCAN": -11.5, "r²SCAN+rVV10": -11.7, "PBEsol": -12.5, "RPBE": -11.3}, {"member": "TiSi₂", "note": "Its own record lists a doubt.", "r²SCAN": -10.2, "r²SCAN+rVV10": -10.2, "PBEsol": -9.6, "RPBE": -9.3}, {"member": "Ti₅Si₃", "r²SCAN": -25.8, "r²SCAN+rVV10": -26.4, "PBEsol": -26.0, "RPBE": -23.2}, {"member": "VSi₂", "note": "Its own record lists a doubt.", "r²SCAN": -10.3, "r²SCAN+rVV10": -10.3, "PBEsol": -9.5, "RPBE": -9.3}, {"member": "CoSi", "note": "With vacancies in equilibrium, r²SCAN has at most about 10^-4 of the guests as interstitials at 400 °C. Its own record lists a doubt.", "r²SCAN": -14.6, "r²SCAN+rVV10": -14.6, "PBEsol": -13.6, "RPBE": -13.2}, {"member": "CoSi₂", "note": "In the lowest interstitial at least one of the host's atoms has left its own site, which may take a high barrier. The values assume that such an atom stays near, though it may go off altogether and leave the guest with a vacancy. Its own record lists a doubt.", "r²SCAN": -15.9, "r²SCAN+rVV10": -16.0, "PBEsol": -14.7, "RPBE": -14.3}, {"member": "NiSi", "r²SCAN": -10.5, "r²SCAN+rVV10": -10.4, "PBEsol": -9.7, "RPBE": -9.8}, {"member": "NiSi₂", "r²SCAN": -13.7, "r²SCAN+rVV10": -13.4, "PBEsol": -12.1, "RPBE": -12.9}, {"member": "Ni₂Si", "r²SCAN": -14.8, "r²SCAN+rVV10": -14.9, "PBEsol": -14.2, "RPBE": -12.9}, {"member": "Ni₃Si", "note": "Its own record lists a doubt.", "r²SCAN": -13.2, "r²SCAN+rVV10": -13.1, "PBEsol": -11.2, "RPBE": -11.6}, {"member": "ZrSi₂", "note": "With vacancies in equilibrium, r²SCAN has at most about 10^-2 of the guests as interstitials at 400 °C. Its own record lists a doubt.", "r²SCAN": -12.1, "r²SCAN+rVV10": -12.1, "PBEsol": -10.9, "RPBE": -11.4}, {"member": "NbSi₂", "r²SCAN": -11.0, "r²SCAN+rVV10": -11.1, "PBEsol": -10.3, "RPBE": -10.0}, {"member": "MoSi₂", "note": "Its own record lists a doubt.", "r²SCAN": -12.5, "r²SCAN+rVV10": -12.5, "PBEsol": -12.8, "RPBE": -12.2}, {"member": "Mo₃Si", "r²SCAN": -13.0, "r²SCAN+rVV10": -13.0, "PBEsol": -12.3, "RPBE": -12.2}, {"member": "CsCl-type RuSi", "note": "With vacancies in equilibrium, r²SCAN has at most about 10^-6 of the guests as interstitials at 400 °C.", "r²SCAN": -11.4, "r²SCAN+rVV10": -11.3, "PBEsol": -10.3, "RPBE": -10.6}, {"member": "RhSi", "note": "Its own record lists a doubt.", "r²SCAN": -7.3, "r²SCAN+rVV10": -7.4, "PBEsol": -8.0, "RPBE": -7.3}, {"member": "Pd₂Si", "note": "Its own record lists a doubt.", "r²SCAN": -14.7, "r²SCAN+rVV10": -14.7, "PBEsol": -13.9, "RPBE": -14.0}, {"member": "TaSi₂", "r²SCAN": -10.3, "r²SCAN+rVV10": -10.4, "PBEsol": -10.2, "RPBE": -9.8}, {"member": "WSi₂", "note": "With vacancies in equilibrium, r²SCAN has at most about 10^-3 of the guests as interstitials at 400 °C. Its own record lists a doubt.", "r²SCAN": -13.2, "r²SCAN+rVV10": -13.3, "PBEsol": -13.4, "RPBE": -12.9}, {"member": "IrSi", "note": "With vacancies in equilibrium, r²SCAN has at most about 10^-4 of the guests as interstitials at 400 °C. Its own record lists a doubt.", "r²SCAN": -9.3, "r²SCAN+rVV10": -9.1, "PBEsol": -8.0, "RPBE": -8.8}], "agreement": {"margin": 0.3, "all methods": {"on_each_member's_sign": {"agree": 21, "disagree": 0}, "on_each_pair's_order": {"agree": 171, "disagree": 8, "too_close_to_tell": 31}}, "r²SCAN+rVV10 against r²SCAN": {"on_each_member's_sign": {"agree": 21, "disagree": 0}, "on_each_pair's_order": {"agree": 192, "disagree": 0, "too_close_to_tell": 18}, "mean_difference": -0.0333, "mean_absolute_difference_as_percent_of_the_mean_size": 0.9, "mean_absolute_difference_in_changes_between_members_as_percent_of_their_mean_size": 4.9}, "PBEsol against r²SCAN": {"on_each_member's_sign": {"agree": 21, "disagree": 0}, "on_each_pair's_order": {"agree": 177, "disagree": 8, "too_close_to_tell": 25}, "mean_difference": 0.586, "mean_absolute_difference_as_percent_of_the_mean_size": 6.4, "mean_absolute_difference_in_changes_between_members_as_percent_of_their_mean_size": 24.5}, "RPBE against r²SCAN": {"on_each_member's_sign": {"agree": 21, "disagree": 0}, "on_each_pair's_order": {"agree": 182, "disagree": 1, "too_close_to_tell": 27}, "mean_difference": 0.91, "mean_absolute_difference_as_percent_of_the_mean_size": 7.2, "mean_absolute_difference_in_changes_between_members_as_percent_of_their_mean_size": 19.0}}}]}